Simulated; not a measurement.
{"material": "amorphous Si₈₇P₁₃ oxide", "family": "silicate glasses and oxynitrides", "design": {"base": "Si", "second": "P", "second_percent": 13, "third": null, "third_percent": 0, "fourth": null, "fourth_percent": 0, "nitrogen": 0}, "nominal_atomic_percent": {"O": 67.37, "P": 4.24, "Si": 28.38}, "method": "One cell of this glass, which learned potentials quenched from the melt and DFT then relaxed. One cell's values scatter about the glass's. Springs kept the hot anions from pairing. So fast a quench leaves more disorder than a real glass has, and the composition may really crystallise or unmix. VASP then calculated the cells in r²SCAN+rVV10 at one k-point, without spin. A cell counts as relaxed if no force is over 0.15 eV/Å. A learned potential proposes how the ions follow a strain or a field, and directions in which it slides are pinned. That can leave one cell's modulus a fifth too high. The moduli are Voigt's averages, an upper bound. Neighbours are counted within 1.32 times the cation's usual distance to its three nearest anions, and their means are over the cations. The mean bond length averages each kind of bond's median. The formation energy is from the elements' crystals and molecules, whose runs had their own cutoff and k-meshes, with no correction. The electrons' responses are plain r²SCAN's. The spectrum is of independent electrons on a finer mesh, with the empty bands raised by HSE06's shift. Tauc's line is fitted where α is 30,000 to 200,000 per cm, and no gap is given where it ends well below the cells' lowest transitions. The index is at 633 nm, from ε∞ in a finite field, with that spectrum's dispersion.", "check_against_measurements": {"summary": "Against measurements on dense films and bulk glasses of oxides and oxynitrides, this method's mean error, and its root-mean-square error in a change, were: density 1% low and 5% (45 cases); Young's modulus 18% low and 21% (29 cases); index 1% high and 3% (34 cases); dielectric constant κ 3% low and 37% (76 cases); Tauc gap 13% low and 23% (31 cases, and 1 with no value). Over amorphous materials of all sorts, they were 1% high and 2% for 50 bond lengths, and 1% high and 13% for 53 coordination numbers. No formation energy or thermal conductivity was compared.", "properties": {"density": {"bar": "met", "least_change_taken_as_resolved": "12%"}, "Young's modulus": {"bar": "missed, with an error in a change of 21% (23% among films), against a bar of 11% and 64% for predicting no change", "least_change_taken_as_resolved": "26%"}, "refractive index": {"bar": "missed, with an error in a change of 4.1% among films, against a bar of 3.5% and 19% for predicting no change", "least_change_taken_as_resolved": "7%"}, "dielectric constant κ": {"bar": "missed, with an error in a change of 37% (45% among films), against a bar of 15% and 90% for predicting no change", "least_change_taken_as_resolved": "57%"}, "Tauc gap": {"bar": "missed, with an error in a change of 23%, against a bar of 9% and 39% for predicting no change", "least_change_taken_as_resolved": "26%"}, "mean bond length": {"bar": "missed, with an error in a change of 2.7% among films, against a bar of 2% and 22% for predicting no change", "least_change_taken_as_resolved": "4%"}, "mean coordination number": {"bar": "missed, with an error in a change of 13% (15% among films), against a bar of 10% and 69% for predicting no change", "least_change_taken_as_resolved": "17%"}}}, "atoms_in_the_cell": {"O": 66, "P": 4, "Si": 28}, "density_g_per_cm3": 2.335, "youngs_modulus_gpa": 75.364, "mean_coordination": 4.031, "mean_bond_length_angstrom": 1.61, "formation_energy_ev_per_atom": -2.893, "static_dielectric_constant": 4.075, "refractive_index": 1.485, "tauc_gap_ev": 8.13, "bulk_modulus_gpa": 41.102, "shear_modulus_gpa": 31.549, "electronic_dielectric_constant": 2.184, "hse06_gap_between_levels_at_gamma_ev": 6.504, "failures": [], "structure_from_the_learned_potential": {"cubic_cell_side_angstrom": 11.176, "positions_angstrom": {"O": [[5.956, 10.585, 4.75], [7.915, 10.391, 10.613], [3.844, 6.889, 2.118], [5.575, 8.482, 3.14], [8.134, 1.573, 2.413], [0.983, 7.105, 4.257], [3.47, 10.807, 2.087], [3.213, 3.79, 7.345], [5.94, 1.273, 6.702], [3.774, 7.576, 9.766], [7.427, 6.756, 9.84], [5.909, 6.914, 7.693], [1.579, 9.059, 2.777], [6.982, 4.678, 8.39], [8.101, 5.456, 0.872], [6.907, 3.752, 10.959], [2.49, 5.865, 0.036], [3.818, 6.338, 6.556], [5.026, 3.058, 9.45], [1.796, 0.25, 4.076], [0.823, 0.11, 8.967], [8.116, 8.079, 0.708], [9.272, 11.075, 4.178], [10.709, 0.146, 6.268], [5.719, 0.544, 9.946], [6.293, 6.359, 2.088], [0.045, 3.881, 3.23], [4.874, 4.869, 0.764], [6.005, 5.821, 5.349], [9.97, 6.752, 10.563], [6.469, 2.034, 4.293], [10.297, 9.332, 11.076], [10.568, 0.89, 1.987], [10.625, 2.753, 5.599], [10.258, 5.34, 5.096], [4.08, 1.19, 4.891], [1.128, 7.832, 10.024], [10.353, 1.924, 8.193], [10.082, 8.554, 8.641], [8.494, 1.508, 6.476], [1.412, 2.599, 8.834], [7.409, 10.866, 8.121], [0.036, 9.338, 4.621], [2.0, 1.668, 6.378], [1.502, 5.32, 6.094], [10.465, 7.968, 2.562], [9.17, 9.139, 6.191], [3.548, 9.528, 4.398], [3.563, 9.929, 10.809], [8.672, 3.544, 4.037], [1.352, 2.523, 1.456], [6.641, 3.775, 2.374], [3.623, 1.36, 11.116], [3.602, 1.278, 8.425], [1.434, 0.061, 0.594], [5.261, 8.225, 5.785], [10.985, 7.284, 6.622], [10.991, 1.801, 10.608], [2.536, 4.665, 2.292], [2.184, 5.888, 8.579], [7.424, 2.238, 8.765], [8.498, 6.805, 7.42], [5.313, 8.268, 0.699], [2.258, 2.81, 4.003], [8.687, 10.252, 1.871], [5.8, 9.21, 9.51]], "P": [[0.367, 8.327, 3.469], [5.314, 6.722, 6.262], [5.294, 7.458, 2.022], [0.336, 1.472, 9.154]], "Si": [[5.641, 0.979, 5.142], [6.571, 4.759, 1.092], [7.474, 2.771, 3.277], [10.174, 3.853, 4.472], [10.029, 10.211, 5.316], [7.267, 6.262, 8.329], [8.442, 6.696, 11.126], [2.703, 5.314, 7.17], [10.096, 1.602, 6.6], [9.637, 7.949, 7.222], [0.464, 1.312, 0.876], [3.04, 11.145, 0.544], [5.116, 9.229, 4.53], [6.606, 3.476, 9.429], [2.358, 6.793, 9.9], [4.598, 8.751, 10.467], [8.785, 9.509, 0.474], [6.736, 10.533, 9.553], [4.496, 1.567, 9.753], [2.586, 10.232, 3.321], [0.33, 6.256, 5.516], [2.511, 1.488, 4.858], [7.323, 1.206, 7.537], [10.718, 8.124, 10.074], [1.534, 3.487, 2.737], [9.171, 0.377, 2.629], [3.468, 5.474, 1.263], [2.604, 2.33, 7.723]]}}, "structure_relaxed_by_dft": {"cubic_cell_side_angstrom": 11.183, "positions_angstrom": {"O": [[5.952, 10.579, 4.761], [7.92, 10.394, 10.626], [3.854, 6.896, 2.113], [5.572, 8.478, 3.142], [8.146, 1.591, 2.407], [0.962, 7.114, 4.251], [3.469, 10.814, 2.095], [3.21, 3.787, 7.343], [5.945, 1.269, 6.706], [3.778, 7.579, 9.787], [7.421, 6.77, 9.857], [5.909, 6.921, 7.702], [1.573, 9.059, 2.774], [7.0, 4.691, 8.401], [8.105, 5.453, 0.868], [6.905, 3.755, 10.966], [2.491, 5.861, 0.037], [3.837, 6.323, 6.558], [5.035, 3.067, 9.448], [1.788, 0.239, 4.085], [0.836, 0.104, 8.969], [8.123, 8.085, 0.714], [9.262, 11.101, 4.184], [10.73, 0.145, 6.255], [5.731, 0.551, 9.946], [6.3, 6.374, 2.068], [0.04, 3.884, 3.238], [4.871, 4.868, 0.773], [6.034, 5.813, 5.375], [9.972, 6.764, 10.569], [6.475, 2.018, 4.29], [10.308, 9.346, 11.089], [10.577, 0.882, 1.988], [10.631, 2.755, 5.605], [10.26, 5.343, 5.112], [4.078, 1.185, 4.893], [1.128, 7.828, 10.031], [10.369, 1.907, 8.195], [10.092, 8.572, 8.652], [8.504, 1.498, 6.479], [1.411, 2.593, 8.841], [7.425, 10.875, 8.131], [0.002, 9.339, 4.586], [1.996, 1.661, 6.386], [1.505, 5.341, 6.096], [10.478, 7.961, 2.526], [9.171, 9.16, 6.199], [3.543, 9.515, 4.395], [3.574, 9.942, 10.819], [8.673, 3.543, 4.049], [1.344, 2.529, 1.454], [6.641, 3.78, 2.383], [3.639, 1.367, 11.129], [3.607, 1.281, 8.435], [1.441, 0.066, 0.59], [5.257, 8.207, 5.78], [10.985, 7.303, 6.621], [10.999, 1.789, 10.605], [2.53, 4.673, 2.303], [2.198, 5.89, 8.582], [7.431, 2.245, 8.763], [8.502, 6.831, 7.437], [5.317, 8.291, 0.706], [2.25, 2.8, 4.002], [8.686, 10.265, 1.876], [5.807, 9.217, 9.512]], "P": [[0.354, 8.327, 3.448], [5.325, 6.714, 6.27], [5.3, 7.468, 2.014], [0.344, 1.461, 9.157]], "Si": [[5.64, 0.972, 5.147], [6.572, 4.764, 1.099], [7.474, 2.775, 3.283], [10.176, 3.859, 4.481], [10.027, 10.223, 5.308], [7.272, 6.278, 8.341], [8.445, 6.702, 11.137], [2.708, 5.315, 7.17], [10.108, 1.597, 6.601], [9.643, 7.971, 7.23], [0.462, 1.312, 0.874], [3.048, 11.157, 0.548], [5.112, 9.222, 4.536], [6.617, 3.485, 9.432], [2.362, 6.793, 9.906], [4.605, 8.761, 10.472], [8.794, 9.516, 0.483], [6.746, 10.54, 9.56], [4.505, 1.573, 9.76], [2.579, 10.231, 3.324], [0.325, 6.268, 5.52], [2.507, 1.482, 4.863], [7.33, 1.206, 7.539], [10.727, 8.137, 10.085], [1.528, 3.489, 2.74], [9.173, 0.386, 2.63], [3.463, 5.474, 1.27], [2.605, 2.327, 7.728]]}}, "run_times": ["melt and quench on the learned potential PET-MAD-S 1.6 (with VASP's single points, to correct its pressure), 5 runs (98 atoms): 4,792 to 5,296 s each on 4 vCPUs (AMD EPYC).", "r²SCAN+rVV10 relaxation in VASP, 6 runs (98 atoms): 264 to 710 s each on 16 vCPUs (AMD EPYC, Intel Xeon).", "r²SCAN response to a field in VASP, 4 runs (98 atoms): 665 to 1,193 s each on 16 vCPUs (AMD EPYC, Intel Xeon).", "r²SCAN response to a field in VASP (again, by damped steps, as the Born charges had missed their sum rule), 2 runs (98 atoms): 2,846 to 2,872 s each on 16 vCPUs (AMD EPYC).", "r²SCAN+rVV10 force constants in VASP, 4 runs (98 atoms): 394 to 978 s each on 16 vCPUs (AMD EPYC, Intel Xeon).", "r²SCAN+rVV10 elastic constants in VASP, 6 runs (98 atoms): 728 to 1,284 s each on 16 vCPUs (AMD EPYC, Intel Xeon).", "HSE06 levels in VASP, 4 runs (98 atoms): 125 to 171 s each on 16 vCPUs (AMD EPYC, Intel Xeon).", "r²SCAN optical spectrum in VASP, 4 runs (98 atoms): 381 to 1,085 s each on 16 vCPUs (AMD EPYC).", "melt and quench on the learned potential PET-MAD-S 1.6 (98 atoms): 2,750 s on 4 vCPUs (Intel Xeon)."]}